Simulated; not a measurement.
{"formula": "Pd3AgB", "space_group": "Pm-3m", "property": "relaxed structure and formation energy", "method": {"name": "r²SCAN", "program": "dft", "known_error": "On alloys and other crystals with few anions or none in our tests, it missed measured formation enthalpies by 0.05 eV per atom and volumes by 1.5% on average. Its competing phases and elements may have used any of our builds. Put on one zero, their energies agreed within 0.13 meV per atom in nine of ten, but about one magnetic run in fifty ended in another state."}, "notes": ["A learned potential took the relaxation's first steps, and DFT finished it. No distortion of lower symmetry was looked for, except any that an order of spins or orbitals brings, so the crystal may be unstable against one.", "The hull is built from a list of measured and predicted phases of these elements, in the same method. Most of those were relaxed by a learned potential and then loosely by DFT, which in a few left the potential's cell as it was.", "In our tests the cohesive energies of 22 transition metals missed by 0.4 eV per atom on average, and a compound carries its elements' errors in proportion.", "The states at the Fermi level are averaged over about 0.1 eV.", "The formation energy is relative to fcc Pd (ferromagnetic in r²SCAN, unlike the real metal; the moments lower that metal by about 10 meV per Pd atom), fcc Ag and α-rhombohedral B.", "Our list of phases has no other structure of this formula, so none was compared."], "structure": {"cell": {"a": 4.157}, "sites": [["Pd", "3c", 0, 0.5, 0.5], ["Ag", "1a", 0, 0, 0], ["B", "1b", 0.5, 0.5, 0.5]], "relaxed_in": "r²SCAN", "before_relaxation": {"source": "a calculated one from the Alexandria database", "space_group": "Pm-3m", "cell": {"a": 4.197}, "sites": [["Pd", "3c", 0, 0.5, 0.5], ["Ag", "1a", 0, 0, 0], ["B", "1b", 0.5, 0.5, 0.5]]}}, "values": {"formation_energy_eV_per_atom": -0.177, "energy_above_hull_meV_per_atom": 40, "cohesive_energy_eV_per_atom": 4.45, "band_gap_eV": 0.0, "states_at_fermi_level_per_eV_per_atom": 0.09, "unenhanced_sommerfeld_coefficient_mJ_per_K2_per_mol_of_atoms": 0.21, "density_g_per_cm3": 10.12, "volume_Å3_per_atom": 14.37, "magnetic_order": "none", "dimensions_of_bonding": 3, "is_polar": false, "nearest_neighbours_Å": {"Pd–B": 2.08, "Pd–Ag": 2.94}, "neighbours": {"Pd": "2 B at 2.08 Å (180° apart), 8 Pd at 2.94 Å and 4 Ag at 2.94 Å", "Ag": "12 Pd at 2.94 Å [cuboctahedron]", "B": "6 Pd at 2.08 Å [BPd₆ octahedron]"}, "lowest_mixture_of_other_formulas": [{"formula": "Pd3B", "space_group": "Pnma", "share_of_atoms": 0.533, "formation_energy_eV_per_atom": -0.266, "structure_is_from": "the Materials Project"}, {"formula": "PdAg3", "space_group": "P4/mmm", "share_of_atoms": 0.267, "formation_energy_eV_per_atom": -0.075, "structure_is_by_analogy": true}, {"formula": "Pd2B", "space_group": "Pnnm", "share_of_atoms": 0.2, "formation_energy_eV_per_atom": -0.277, "structure_is_from": "the Materials Project"}], "energy_above_that_mixture_meV_per_atom": 40}, "notes_on_the_results": {"notes": ["No lower state came from starting with parallel spins.", "Its electrons could fill whole bands, but these overlap the next by at least 1.63 eV."]}, "run_times": {"relaxation_and_ground_state": ["The learned potential PET-MAD, first guess at the structure, which DFT may not use (5 atoms): 11 s on 4 vCPUs (AMD EPYC).", "r²SCAN single point, 5 runs (5 atoms): from 5 s (128 k-points, spin-polarised) to 8 s (1,372 k-points) on 4 vCPUs (AMD EPYC), summing to 30 s.", "r²SCAN relaxation (5 atoms, 500 k-points, 5 steps): 7 s on 4 vCPUs (AMD EPYC).", "r²SCAN single point with band energies (5 atoms, 686 k-points, bands at 118 k-points): 8 s on 4 vCPUs (AMD EPYC).", "Together these used 3.7 vCPU-minutes."]}}